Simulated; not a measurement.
{"material": "amorphous SiO₂/largely crystalline HfO₂ with an oxide layer of 75% Th and 25% Mo", "family": "dipole layers between amorphous silica and largely crystalline hafnia", "design": {"dopant": "Mo", "codopant": "Th", "share": 75}, "added_cations_1e14_per_cm2": {"Mo": 1.81, "Th": 5.44}, "method": "Learned potentials made this structure. NEP89 quenched the two films, and PET-MAD relaxed them, and then, with every mass set to 25 u, melted the middle of the stack at 5000 K, held it at 3200 K for 4.5 ps, cooled it to 1400 K in 9 ps and then to 100 K, and relaxed it. r²SCAN at 500 eV (PAW, Γ point, dipole correction) then relaxed it for up to 12 steps, towards 0.12 eV/Å. Atoms tagged 0 stayed where the potentials put them, and those tagged 2 moved as one body. The undoped stacks' and crystalline oxides' values were calculated beforehand in the DFT code, with the same PAW files. A threshold shift is the vacuum step of a blank, which is the same stack with a layer of HfO₂, less this stack's.", "check_against_measurements": "This method missed its check: for six elements, differences between mean shifts were 0.32 V off, where 0.25 was allowed and predicting no change gives 0.44. That supports a large change's direction, and not its size. The other quantities are unchecked. No measured shift was compared for Mo. No measured shift was compared for Th.", "limits": "There is no silicon channel, gate metal or fixed charge, and the layer was put at the interface by hand. The potentials have no explicit long-range electrostatics. PET-MAD's energies favour large dipoles more than r²SCAN's do, so it probably exaggerates differences between layers. The slab's free faces can set its gap. The melt's height is fixed by an assumed volume for each oxide, which the added thickness mostly repeats.", "note": "This is one small glass. Its step scatters from glass to glass by 0.6 to 1.2 V, depending on the layer, so only the mean of many is a prediction. A state's shares are as the DFT code divides it among the atoms, and another division would give other shares.", "zero_of_the_shifts": "The blank only adds HfO₂ to HfO₂, which should shift nothing, yet its vacuum step lies 0.26 ± 0.05 V from that of the stack with no layer, for an unknown cause. So the zero of these shifts is unsure by about that much, and those from the blank were mostly more negative than the measured ones.", "threshold_shift_of_all_cells_V": {"mean": -0.302, "standard_error": 0.068, "cells": 125, "mean_from_the_stack_with_no_layer": -0.033}, "r2SCAN": {"vacuum_step_hafnia_less_silica_eV": -1.11, "slab_gap_eV": 2.684, "highest_filled_state_shares": {"O": 0.93, "Si": 0.0, "Hf": 0.05, "Th": 0.02, "Mo": 0.0}, "lowest_empty_state_shares": {"O": 0.39, "Si": 0.0, "Hf": 0.04, "Th": 0.02, "Mo": 0.56}, "threshold_shift_V": -0.785, "largest_force_left_eV_per_angstrom": 0.157, "dopants": {"Mo": {"effective_coordination_number": 4.14, "oxygen_bond_angstrom": 1.818, "share_of_its_oxygens_on_Si": 0.1, "share_of_its_oxygens_on_Hf": 0.6}, "Th": {"effective_coordination_number": 6.31, "oxygen_bond_angstrom": 2.367, "share_of_its_oxygens_on_Si": 0.2, "share_of_its_oxygens_on_Hf": 0.8}}, "Si_O_Si_bridges": 44, "oxygens_on_one_Si": 8, "O_O_bonds": 0}, "structure_from_the_learned_potentials": {"cell_angstrom": [10.5, 10.5, 30.0], "elements": "O O O O Si Si O Si Si Si Si O O Si O O O O Si O O O Si O O O Si Si O Si Si Si Si O O O O Si O O O Si O Si O O O O Si O O O O O O Si Si O Si O O O O O Si O O O O Si O O Hf O O O O O O O O O O O O O O Hf O Hf O Hf O O Hf O O O O O Hf Hf O Hf O O O O O Hf O Hf Hf Hf O Hf O Hf O Hf O O O O O O Hf Hf Hf O Hf O O O Hf Hf Hf O O O O Hf Hf O O O O O O Th Mo O O O O O Th O Th Th Mo Th Th O O O O O O O", "tags": "11100110101111110100100100100100010101110111101110000011010011101010010111211112112221122211221212112121222222211222121212121112221211212112111211111111111111111111111111", "positions_angstrom": [[1.593, 3.206, 10.59], [0.71, 9.027, 14.777], [1.861, 7.111, 13.352], [1.158, 9.436, 7.352], [10.282, 9.322, 8.158], [8.242, 3.987, 14.129], [5.189, 3.58, 14.664], [3.871, 9.848, 6.666], [1.071, 1.998, 11.523], [7.702, 5.45, 6.617], [4.169, 0.071, 9.531], [3.385, 6.597, 11.195], [1.002, 5.807, 11.074], [2.149, 8.464, 14.257], [5.439, 9.65, 9.915], [6.167, 2.496, 17.238], [6.388, 6.367, 6.418], [9.698, 9.652, 12.183], [8.786, 3.986, 9.01], [4.925, 8.612, 6.496], [10.258, 4.542, 9.242], [4.45, 1.598, 8.987], [5.206, 7.167, 7.179], [8.035, 0.952, 11.084], [5.641, 7.363, 8.744], [8.546, 9.056, 5.578], [3.298, 0.451, 12.546], [4.771, 2.083, 7.474], [7.656, 3.997, 5.883], [1.192, 4.65, 9.941], [1.164, 9.407, 5.74], [3.706, 4.853, 8.074], [9.131, 0.048, 5.981], [4.659, 4.962, 9.497], [3.899, 6.18, 7.138], [8.183, 3.492, 10.422], [9.299, 10.493, 7.61], [8.512, 2.415, 11.579], [7.576, 10.279, 13.351], [0.732, 3.137, 18.138], [9.624, 7.906, 7.697], [8.072, 9.99, 11.832], [1.711, 4.193, 13.4], [6.152, 8.209, 10.1], [1.473, 8.453, 11.231], [0.422, 7.996, 5.332], [3.405, 0.191, 10.935], [9.651, 4.768, 13.961], [4.756, 5.768, 10.947], [3.931, 3.467, 7.242], [6.352, 2.299, 7.342], [4.395, 0.877, 6.431], [0.125, 0.099, 5.274], [2.744, 9.601, 5.481], [5.859, 6.971, 11.103], [0.373, 9.599, 11.029], [9.46, 7.758, 6.062], [7.519, 8.813, 10.849], [7.792, 2.586, 6.688], [8.871, 6.288, 5.841], [5.1, 4.831, 12.249], [7.756, 2.894, 12.953], [3.081, 3.72, 18.88], [8.246, 1.367, 5.699], [5.474, 4.968, 13.844], [8.867, 2.793, 7.899], [10.073, 2.371, 12.065], [2.251, 5.004, 8.773], [7.91, 5.144, 8.223], [1.924, 6.967, 11.738], [3.472, 9.816, 8.254], [10.11, 9.191, 9.709], [9.426, 4.183, 20.56], [8.536, 3.905, 18.734], [1.41, 9.445, 24.723], [3.359, 9.241, 20.95], [2.108, 9.839, 17.104], [0.22, 2.472, 20.684], [8.198, 5.937, 21.034], [6.653, 5.947, 24.726], [3.169, 8.139, 15.442], [0.307, 5.62, 20.184], [1.725, 7.695, 22.906], [9.468, 9.45, 24.673], [9.464, 5.954, 24.68], [2.136, 4.708, 16.005], [5.532, 2.205, 20.606], [5.505, 0.698, 24.294], [4.255, 4.205, 22.713], [8.097, 5.951, 23.204], [2.805, 9.61, 13.297], [7.673, 7.762, 20.272], [4.255, 0.698, 22.708], [6.981, 4.2, 22.91], [4.764, 7.292, 16.277], [6.98, 0.699, 22.91], [1.771, 7.833, 19.288], [4.211, 5.957, 24.671], [5.217, 10.332, 16.173], [5.712, 4.254, 19.184], [5.509, 4.199, 24.298], [1.811, 2.053, 19.475], [6.979, 7.699, 22.912], [4.28, 3.971, 20.549], [1.728, 0.698, 22.906], [9.507, 0.699, 22.72], [9.467, 2.449, 24.675], [6.654, 9.449, 24.726], [1.726, 4.201, 22.9], [2.843, 9.447, 23.19], [4.212, 9.45, 24.663], [9.648, 0.67, 20.565], [6.93, 9.602, 17.218], [0.262, 0.697, 24.301], [9.506, 4.201, 22.721], [5.505, 7.698, 24.298], [9.623, 8.407, 19.49], [0.263, 4.198, 24.302], [3.563, 0.763, 18.993], [0.26, 7.696, 24.304], [8.951, 8.96, 16.65], [1.409, 5.944, 24.724], [4.566, 8.841, 17.989], [1.41, 2.451, 24.717], [6.578, 8.087, 15.878], [0.173, 7.252, 17.222], [9.553, 2.625, 17.213], [2.846, 5.949, 23.192], [8.095, 9.449, 23.202], [4.212, 2.45, 24.662], [6.947, 2.469, 19.13], [6.654, 2.449, 24.722], [0.382, 2.503, 15.164], [5.717, 8.082, 20.34], [8.097, 2.449, 23.2], [0.505, 7.861, 20.852], [2.844, 2.45, 23.188], [8.206, 2.433, 21.056], [0.368, 9.651, 21.386], [9.508, 7.696, 22.72], [2.926, 2.51, 21.109], [3.808, 7.618, 19.747], [0.182, 9.244, 17.809], [4.254, 7.697, 22.71], [4.67, 0.954, 13.169], [0.693, 0.342, 19.193], [7.696, 0.484, 15.972], [3.729, 6.328, 17.86], [7.428, 7.719, 18.322], [1.348, 5.564, 18.065], [3.672, 0.084, 17.316], [3.551, 1.659, 16.49], [6.231, 5.681, 16.784], [8.764, 1.389, 18.715], [8.213, 3.019, 15.433], [4.676, 6.103, 14.632], [6.092, 1.473, 14.758], [7.918, 9.65, 21.078], [4.65, 4.073, 17.069], [9.594, 10.484, 14.808], [0.821, 4.173, 14.834], [5.315, 10.464, 20.736], [8.306, 6.554, 16.595], [7.126, 5.183, 14.059], [9.988, 4.772, 16.574], [2.096, 1.573, 12.7], [0.857, 0.605, 10.706], [10.302, 0.649, 16.735], [6.429, 0.304, 18.828], [3.422, 5.905, 20.82]]}, "structure_after_r2SCAN": {"cell_angstrom": [10.5, 10.5, 30.0], "elements": "O O O O Si Si O Si Si Si Si O O Si O O O O Si O O O Si O O O Si Si O Si Si Si Si O O O O Si O O O Si O Si O O O O Si O O O O O O Si Si O Si O O O O O Si O O O O Si O O Hf O O O O O O O O O O O O O O Hf O Hf O Hf O O Hf O O O O O Hf Hf O Hf O O O O O Hf O Hf Hf Hf O Hf O Hf O Hf O O O O O O Hf Hf Hf O Hf O O O Hf Hf Hf O O O O Hf Hf O O O O O O Th Mo O O O O O Th O Th Th Mo Th Th O O O O O O O", "tags": "11100110101111110100100100100100010101110111101110000011010011101010010111211112112221122211221212112121222222211222121212121112221211212112111211111111111111111111111111", "positions_angstrom": [[1.564, 3.185, 10.506], [0.712, 8.498, 14.79], [2.2, 7.093, 13.165], [1.158, 9.436, 7.352], [10.282, 9.322, 8.158], [7.862, 3.857, 14.061], [4.9, 3.261, 14.462], [3.871, 9.848, 6.666], [1.039, 2.045, 11.504], [7.702, 5.45, 6.617], [4.152, 0.066, 9.539], [3.416, 6.724, 10.829], [1.068, 5.786, 11.061], [2.192, 8.4, 14.143], [5.378, 9.602, 9.993], [5.755, 2.047, 17.048], [6.388, 6.367, 6.418], [9.692, 9.547, 12.144], [8.786, 3.986, 9.01], [4.925, 8.612, 6.496], [10.234, 4.577, 9.254], [4.45, 1.598, 8.987], [5.206, 7.167, 7.179], [8.063, 0.862, 11.019], [5.641, 7.363, 8.744], [8.546, 9.056, 5.578], [3.167, 0.451, 12.491], [4.771, 2.083, 7.474], [7.656, 3.997, 5.883], [1.183, 4.647, 9.918], [1.164, 9.407, 5.74], [3.706, 4.853, 8.074], [9.131, 0.048, 5.981], [4.704, 4.908, 9.426], [3.899, 6.18, 7.138], [8.131, 3.443, 10.378], [9.299, 10.493, 7.61], [8.465, 2.347, 11.517], [7.55, 10.122, 13.28], [0.33, 2.577, 18.036], [9.624, 7.906, 7.697], [8.066, 9.903, 11.767], [1.138, 4.168, 13.383], [6.12, 8.159, 10.116], [1.469, 8.43, 11.1], [0.422, 7.996, 5.332], [3.298, 0.184, 10.884], [9.226, 4.723, 14.103], [4.713, 5.754, 10.843], [3.931, 3.467, 7.242], [6.352, 2.299, 7.342], [4.395, 0.877, 6.431], [0.125, 0.099, 5.274], [2.744, 9.601, 5.481], [5.886, 6.87, 11.095], [0.382, 9.587, 11.006], [9.46, 7.758, 6.062], [7.525, 8.735, 10.782], [7.792, 2.586, 6.688], [8.871, 6.288, 5.841], [4.724, 4.782, 12.156], [7.621, 2.75, 12.853], [2.785, 3.185, 18.609], [8.246, 1.367, 5.699], [5.087, 4.718, 13.752], [8.867, 2.793, 7.899], [10.019, 2.402, 11.985], [2.251, 5.004, 8.773], [7.91, 5.144, 8.223], [2.021, 6.985, 11.571], [3.472, 9.816, 8.254], [10.075, 9.24, 9.699], [9.128, 3.5, 20.332], [8.213, 3.219, 18.515], [1.032, 8.84, 24.476], [3.026, 8.701, 20.675], [1.936, 9.069, 17.11], [-0.129, 1.801, 20.48], [7.866, 5.353, 20.767], [6.275, 5.342, 24.479], [3.427, 8.341, 15.194], [-0.031, 5.0, 20.014], [1.347, 7.09, 22.659], [9.09, 8.845, 24.426], [9.087, 5.349, 24.434], [1.854, 4.04, 15.931], [5.159, 1.663, 20.398], [5.128, 0.092, 24.047], [3.877, 3.599, 22.466], [7.719, 5.345, 22.957], [2.324, 9.761, 13.225], [7.328, 7.191, 20.034], [3.877, 0.092, 22.461], [6.603, 3.594, 22.663], [4.719, 7.04, 16.209], [6.602, 0.093, 22.663], [1.418, 7.2, 19.144], [3.833, 5.352, 24.424], [5.3, 10.021, 16.165], [5.405, 3.764, 19.029], [5.131, 3.594, 24.051], [1.49, 1.446, 19.213], [6.601, 7.094, 22.665], [3.921, 3.39, 20.32], [1.35, 0.092, 22.659], [9.129, 0.094, 22.473], [9.089, 1.843, 24.428], [6.276, 8.844, 24.479], [1.348, 3.596, 22.653], [2.465, 8.841, 22.943], [3.834, 8.845, 24.416], [9.363, -0.047, 20.361], [7.007, 9.35, 17.093], [-0.115, 0.092, 24.054], [9.128, 3.596, 22.474], [5.127, 7.093, 24.051], [9.343, 7.97, 19.326], [-0.115, 3.592, 24.054], [3.305, 0.331, 18.556], [-0.118, 7.091, 24.057], [8.873, 8.572, 16.361], [1.031, 5.338, 24.477], [4.354, 8.32, 17.846], [1.032, 1.846, 24.47], [6.503, 7.795, 15.702], [-0.192, 6.667, 17.121], [9.184, 1.992, 17.012], [2.468, 5.343, 22.946], [7.717, 8.844, 22.955], [3.834, 1.844, 24.415], [6.589, 1.923, 18.956], [6.276, 1.843, 24.475], [-0.186, 2.07, 14.904], [5.384, 7.451, 20.122], [7.719, 1.843, 22.953], [0.112, 7.23, 20.679], [2.466, 1.845, 22.941], [7.824, 1.853, 20.807], [0.078, 9.01, 21.294], [9.13, 7.09, 22.473], [2.564, 1.913, 20.848], [3.484, 7.037, 19.54], [0.042, 8.681, 17.666], [3.877, 7.092, 22.463], [4.613, 0.627, 13.102], [0.48, -0.311, 19.093], [7.828, 0.398, 15.904], [3.428, 5.874, 17.656], [7.228, 7.438, 18.097], [1.07, 4.976, 17.984], [3.455, -0.521, 16.953], [3.132, 0.805, 15.88], [6.022, 5.418, 16.702], [8.459, 0.639, 18.468], [7.708, 2.969, 15.396], [4.275, 5.73, 14.7], [5.988, 1.19, 14.721], [7.57, 9.048, 20.858], [4.426, 3.807, 16.9], [9.661, 10.088, 14.685], [0.4, 3.778, 14.851], [4.916, 9.911, 20.462], [8.145, 6.203, 16.324], [6.723, 5.017, 13.886], [9.805, 4.272, 16.482], [2.149, 1.74, 12.638], [0.821, 0.61, 10.769], [10.353, 0.186, 16.63], [6.156, -0.154, 18.693], [3.034, 5.312, 20.57]]}, "run_times": ["melt and quench of 2 cells with the learned potential PET-MAD, 64 runs (170 atoms): 2,316 to 6,025 s each on 4 vCPUs (AMD EPYC, Intel Xeon).", "r²SCAN relaxation, 127 runs (170 atoms): 137 to 1,621 s each on 16 vCPUs (AMD EPYC, Intel Xeon).", "HSE06 single point, 4 runs (170 atoms): 528 to 2,302 s each on 16 vCPUs (AMD EPYC, Intel Xeon)."]}